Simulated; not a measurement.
{"step": "Si–H + HF → Si–F + H₂", "site": "a dangling bond on Si, backed by three N", "place": "1.0 Å into the amorphous Si₃N₄ from interface 2, the N face, (000-1), of Al₀.₂₅Ga₀.₇₅N under Si₃N₄", "stack": "Si₃N₄ on the polar faces of Al₀.₂₅Ga₀.₇₅N", "series": ["a molecule that takes the H off one passivated site (at H168, a dangling bond on Si, backed by three N) in a stack of Si₃N₄ on the polar faces of Al₀.₂₅Ga₀.₇₅N, by the molecule", "the step X–H + HF → X–F + H₂ (X is the site's own atom), at the dangling bonds in a stack of Si₃N₄ on the polar faces of Al₀.₂₅Ga₀.₇₅N", "X–H + HF → X–F + H₂ (X is the site's own atom), at the dangling bond that H168 leaves in a stack of Si₃N₄ on the polar faces of Al₀.₂₅Ga₀.₇₅N, and in stacks of the same bonding, by the channel's share of Al"], "model": "The clean cell has 292 atoms and is 11.5 × 11.5 Å in the plane. It repeats 12 Å of Al₀.₂₅Ga₀.₇₅N and 11 Å of amorphous Si₃N₄, with no vacuum. In the plane the Al₀.₂₅Ga₀.₇₅N has r²SCAN's lattice constant of GaN (a = 3.184 Å). About a quarter of each plane's cations are Al, at random, but its band edges are an ordered alloy's. The film is one small network of about 3.0 g/cm³, which stands in for the glass. 10% of its atoms are H, which its band edges and permittivity leave out. Interface 1 has ten Ga–N and three Al–N bonds to the film. Interface 2 has seven N–Si bonds to the film, with three threefold N atoms left unbonded to it. Both faces' bonding was chosen by counting electrons, to fill every bond and to offset the crystal's polarisation. In r²SCAN the highest filled level, which lies mostly on N in the film, is 0.5 eV over the channel's valence edge. The cell has one twofold N atom, five fourfold N atoms and one fivefold Si atom. The cell has the bonds of a model of Si₃N₄ on the polar faces of GaN. That is one of 48 networks that were annealed by switching bonds under a model of springs, with 21 H atoms on chosen sorts of site. The learned potential PET-MAD relaxed the lowest, and r²SCAN chose among eight for a low energy, a clean gap, a small field in the channel and a usual density. The cell was aged until 47 anneals and pushes with PET-MAD proposed nothing that r²SCAN put 0.01 eV lower. r²SCAN then relaxed its atoms and its period. A real interface has many local structures, and this is only one.", "method": "Plane-wave PAW DFT in our DFT code, with waves that fade out about a cutoff of 510 eV and end at 561, the one k-point (¼, ¼, ¼) and 0.01 eV of Gaussian smearing. A model of springs sketched routes for this step, with its possible partners and the sides from which they meet. A learned potential followed those, and proposed 2 routes. The meta-GGA r²SCAN took a single point at each one's top, and relaxed the ends of each, with all atoms free in a fixed lattice. It ran a climbing-image nudged elastic band of five inner images on 2 of them, and the one with about the lowest top is given, with a preference for the named bonds and for low ends. The screened hybrid HSE06 then relaxed that route's ends and band again. The values in the double range-separated hybrid HISS are single points on HSE06's structures. The values in r²SCAN+rVV10 and the GGA RPBE are single points on r²SCAN's structures. The periodic images of each stage's fitted dipole are removed by this study's own model of layered dielectrics. Every functional's start, top and end were solved with a search for lower electronic states. This is one step at one site of one model, and another mechanism can be lower. The energies have no vibrations, tunnelling or temperature.", "known_errors": "Against 10 measured activation energies of H₂'s reaction with dangling bonds and of the H's loss, with zero-point terms, HSE06 was 0.35 eV off on average (16% of their size). That missed our marks, but beat predicting no change between like cases. The others' mean misses were: HISS 0.36 eV (17%), r²SCAN 0.39 eV (18%). At the Si and Ge of a channel, its barriers counted from H₂ in the gas were on average 0.33 eV too low (21%), and its energies to free an H atom 0.48 eV too high (18%). Some of the measured barriers count from H₂ dissolved in the oxide, which could move that first error by 0.1 eV (6%) either way. Those are all in Si, SiGe, SiC or SiO₂, and no other material's, passivant's or step's energy was checked. In 162 cases drawn at random, a wider search from another seed found a top over 0.1 eV lower in r²SCAN for 11, by up to 1.05 eV (65% of its barrier). In 124 cases, VASP's r²SCAN barrier on the same structures differed by 0.01 eV on average (0.9%). A site alone was relaxed once from the clean stack's structure, with no search for lower forms. ", "conventions": "The reaction energy is the end's less the start's. Each is this route's own local minimum, with the reactants or the products side by side, and their lowest form can lie well under it. Atoms keep their numbers in the clean stack, but for added ones and the site's own H, which follow those, and z runs across the layers. Each near atom is given in one periodic image, so a bond may cross the cell's edge. An IAO charge is an atom's charge in our DFT code's intrinsic atomic orbitals.", "bonds_in_HSE06": {"broken": ["Si167–H293", "F294–H295"], "formed": ["Si167–F294", "H293–H295"]}, "barrier_eV": {"HSE06": 1.96, "HISS": 2.06, "r²SCAN": 1.88, "r²SCAN+rVV10": 1.89, "RPBE": 1.82}, "reverse_barrier_eV": {"HSE06": 1.76, "HISS": 1.96, "r²SCAN": 1.75, "r²SCAN+rVV10": 1.74, "RPBE": 1.49}, "reaction_energy_eV": {"HSE06": 0.2, "HISS": 0.1, "r²SCAN": 0.13, "r²SCAN+rVV10": 0.15, "RPBE": 0.33}, "eV over the neutral passivated site alone and HF in the gas": {"start": {"HSE06": -0.28, "HISS": -0.33, "r²SCAN": -0.5, "r²SCAN+rVV10": -0.7, "RPBE": 0.1}, "top": {"HSE06": 1.67, "HISS": 1.72, "r²SCAN": 1.38, "r²SCAN+rVV10": 1.19, "RPBE": 1.91}, "end": {"HSE06": -0.09, "HISS": -0.23, "r²SCAN": -0.37, "r²SCAN+rVV10": -0.55, "RPBE": 0.43}}, "eV over the neutral passivated site alone and H₂ in the gas": {"start": {"HSE06": 0.95, "HISS": 0.98, "r²SCAN": 0.96, "r²SCAN+rVV10": 0.83, "RPBE": 1.18}, "top": {"HSE06": 2.91, "HISS": 3.04, "r²SCAN": 2.84, "r²SCAN+rVV10": 2.72, "RPBE": 2.99}, "end": {"HSE06": 1.15, "HISS": 1.08, "r²SCAN": 1.09, "r²SCAN+rVV10": 0.98, "RPBE": 1.51}}, "reaction_energy_between_the_separated_parts_eV": {"HSE06": -1.23, "HISS": -1.31, "r²SCAN": -1.46, "r²SCAN+rVV10": -1.53, "RPBE": -1.08}, "agreement_of_the_functionals": {"spread_of_the_barrier": "0.24 eV, or 12% of HSE06's barrier", "all_give_the_reaction_energy_one_sign": true}, "paths": {"HSE06": {"distance_along_it_angstrom": [0.0, 1.19, 2.56, 3.82, 4.93, 5.93, 7.0], "uncorrected_energy_eV": [0.0, 0.49, 0.89, 1.96, 0.58, 0.29, 0.19], "lengths_angstrom": {"Si167–H293": [1.47, 1.47, 1.5, 1.69, 2.3, 2.39, 2.85], "Si167–F294": [3.28, 3.54, 3.06, 2.11, 1.64, 1.61, 1.61], "H293–H295": [2.73, 1.94, 1.31, 0.93, 0.74, 0.74, 0.74], "F294–H295": [1.01, 0.93, 0.95, 1.2, 1.84, 2.33, 2.49]}}, "r²SCAN": {"distance_along_it_angstrom": [0.0, 1.0, 1.98, 2.9, 3.96, 5.49, 6.83], "uncorrected_energy_eV": [0.0, 0.36, 0.69, 0.98, 1.88, 0.31, 0.13], "lengths_angstrom": {"Si167–H293": [1.47, 1.47, 1.49, 1.5, 1.7, 2.36, 2.83], "Si167–F294": [3.27, 3.51, 3.42, 2.96, 2.14, 1.62, 1.61], "H293–H295": [2.75, 2.17, 1.45, 1.26, 0.93, 0.73, 0.74], "F294–H295": [1.03, 0.94, 0.94, 0.96, 1.22, 2.05, 2.49]}}}, "hydrogen's_vibrations_in_r²SCAN": {"moving_atoms_with_all_others_held": ["H293", "H295"], "harmonic_modes_per_cm": {"start": [809, 942, 1093, 1182, 1931, 2257], "top": ["598i", 618, 1075, 1132, 1640, 2282], "end": [284, 476, 494, 611, 889, 4459]}, "zero_point_energy_to_add_eV": {"barrier": {"H": -0.091, "D": -0.064}, "reverse_barrier": {"H": -0.029, "D": -0.02}, "reaction_energy": {"H": -0.062, "D": -0.044}}}, "rates": {"about": "Estimates as (kT/h) exp(−barrier/kT), with any zero-point term above, and with no entropy or tunnelling. They are for atoms that already lie as at that end, so the supply of a reactant isn't in them. A barrier under 0.15 eV has none, nor has a path with no top between its ends, or an end that is held or that lies over a dip. The isotope ratio is from the harmonic partition functions of the modes above. An error of 0.1 eV is a factor of 18 at 125 °C, and of 6 at 400 °C.", "forward at 125 °C": {"log10_per_second": {"HSE06": -10.7, "HISS": -12.0, "r²SCAN": -9.7, "r²SCAN+rVV10": -9.9, "RPBE": -9.0}, "spread_in_decades": 3.0, "rate_over_that_with_D_for_every_moving_H": 2.2}, "forward at 400 °C": {"log10_per_second": {"HSE06": -0.8, "HISS": -1.6, "r²SCAN": -0.2, "r²SCAN+rVV10": -0.3, "RPBE": 0.2}, "spread_in_decades": 1.8, "rate_over_that_with_D_for_every_moving_H": 1.7}, "reverse at 125 °C": {"log10_per_second": {"HSE06": -9.0, "HISS": -11.5, "r²SCAN": -8.9, "r²SCAN+rVV10": -8.7, "RPBE": -5.6}, "spread_in_decades": 5.9, "rate_over_that_with_D_for_every_moving_H": 2.1}, "reverse at 400 °C": {"log10_per_second": {"HSE06": 0.2, "HISS": -1.3, "r²SCAN": 0.3, "r²SCAN+rVV10": 0.3, "RPBE": 2.2}, "spread_in_decades": 3.5, "rate_over_that_with_D_for_every_moving_H": 2.0}}, "electrons_in_HSE06": {"gap of Al₀.₂₅Ga₀.₇₅N, eV": 3.72, "start": {"iao_charges": {"H293": -0.15, "F294": -0.55, "H295": 0.41, "Si167": 1.27}}, "top": {"iao_charges": {"H293": -0.13, "F294": -0.52, "H295": 0.27, "Si167": 1.45}}, "end": {"iao_charges": {"H293": 0.02, "F294": -0.52, "H295": -0.04, "Si167": 1.61}}}, "ends_in_HSE06": {"start": [{"atom": "H293", "bonds_angstrom": {"Si167": 1.466}}, {"atom": "F294", "bonds_angstrom": {"H295": 1.008}}, {"atom": "H295", "bonds_angstrom": {"F294": 1.008}}, {"atom": "Si167", "bonds_angstrom": {"H293": 1.466, "N259": 1.757, "N8": 1.765, "N248": 1.805}, "bond_angles_degrees": [103.6, 104.6, 108.5, 110.6, 114.0, 115.4]}], "end": [{"atom": "H293", "bonds_angstrom": {"H295": 0.738}}, {"atom": "F294", "bonds_angstrom": {"Si167": 1.607}}, {"atom": "H295", "bonds_angstrom": {"H293": 0.738}}, {"atom": "Si167", "bonds_angstrom": {"F294": 1.607, "N259": 1.718, "N8": 1.736, "N248": 1.787}, "bond_angles_degrees": [99.7, 100.3, 112.4, 113.7, 114.5, 114.7]}]}, "near_atoms_in_HSE06_angstrom": {"start": {"H295": [-2.45, -0.29, 0.99], "H293": [0.1, -0.35, 0.02], "F294": [-2.19, 0.38, 0.28], "Si167": [0.31, -1.75, 0.42], "H163": [-0.55, 1.35, 1.35], "N8": [0.31, -1.68, 2.19], "N271": [-0.6, 1.44, -2.25], "N273": [-0.07, -1.58, -2.33], "N11": [-0.53, 1.34, 2.37], "H174": [2.47, 0.84, 1.33], "Si227": [-1.23, -0.21, -2.68], "N248": [1.88, -2.2, -0.33], "N259": [-0.97, -2.84, -0.09], "N252": [2.0, 0.37, -2.26], "Al23": [-0.99, -0.43, 2.9], "Si230": [3.2, 0.88, -1.05], "N13": [2.53, 0.67, 2.34], "N173": [2.71, 2.25, -0.18], "Si189": [1.62, -2.44, -2.07], "Si195": [-0.6, -3.12, -1.75], "N263": [0.05, 3.66, -0.11], "Ga27": [1.21, 1.93, 2.97], "N288": [-2.95, -0.65, -2.29], "N5": [-2.68, -0.88, 2.35], "Si204": [1.77, 3.6, -0.6], "H161": [1.52, 3.61, 1.44], "H164": [-3.56, 2.15, 1.26], "Ga20": [-0.09, -3.51, 2.81], "Ga21": [-4.01, 0.36, 2.83], "N175": [-4.82, 0.87, -1.0], "N254": [-4.71, -1.66, -0.19]}, "top, those over 0.1 Å from the start": {"H295": [0.0, 0.0, 0.0], "H293": [0.91, -0.22, 0.04], "F294": [-1.17, -0.25, 0.17], "H163": [-0.56, 1.46, 1.35], "N5": [-2.73, -0.89, 2.48]}, "end, those over 0.1 Å from the start": {"H295": [1.14, 1.44, 0.26], "H293": [0.65, 0.93, 0.05], "F294": [-0.46, -0.46, 0.09], "Si167": [0.23, -1.85, 0.47], "H174": [2.49, 0.73, 1.35], "N248": [1.82, -2.11, -0.31], "N259": [-0.96, -2.94, -0.1], "Si230": [3.26, 0.96, -1.05], "N173": [2.91, 2.43, -0.27], "Si204": [1.83, 3.69, -0.64]}}, "other_routes_in_r²SCAN": ["Its top lies 0.20 eV under the given one's, and in it Si230–F294 also forms and Si167–F294 doesn't change as named."], "run_times": ["r²SCAN relaxation in our DFT code (292 atoms): 58 s on 16 vCPUs (AMD EPYC).", "r²SCAN single point with a search for lower states in our DFT code, 5 runs (292 to 294 atoms): 137 to 192 s each on 16 vCPUs (AMD EPYC).", "sketches of the reaction's routes from a model of springs: 5 s on 2 vCPUs (AMD EPYC).", "searches for saddles and their ends with a learned potential, and not DFT (294 atoms): 43 s on one shared H100.", "r²SCAN single point in our DFT code, 2 runs (294 atoms): 46 to 116 s each on 16 vCPUs (AMD EPYC, Intel Xeon).", "r²SCAN relaxation of a reaction's end in our DFT code, 5 runs (292 to 294 atoms): 79 to 231 s each on 16 vCPUs (AMD EPYC, AMD EPYC 9755, Intel Xeon).", "r²SCAN elastic band in our DFT code, 2 runs (294 atoms): 1,894 to 2,899 s each on 16 vCPUs (Intel Xeon).", "HSE06 relaxation in our DFT code (292 atoms): 342 s on 16 vCPUs (AMD EPYC).", "HSE06 single point with a search for lower states in our DFT code, 2 runs (292 atoms): 35 to 37 s each on one H200.", "HSE06 relaxation of a reaction's end in our DFT code, 2 runs (294 atoms): 376 to 889 s each on 16 vCPUs (AMD EPYC, Intel Xeon).", "HSE06 elastic band in our DFT code (294 atoms): 4,949 s on 32 vCPUs (AMD EPYC 9755).", "HSE06 single point with a search for lower states in our DFT code, 3 runs (294 atoms): 629 to 1,391 s each on 32 vCPUs (AMD EPYC, Intel Xeon).", "HSE06 relaxation of a reaction's end in our DFT code (292 atoms): 21 s on one H200.", "HISS single point with a search for lower states in our DFT code, 3 runs (294 atoms): 659 to 1,570 s each on 32 vCPUs (AMD EPYC, Intel Xeon).", "HISS single point with a search for lower states in our DFT code, 2 runs (292 atoms): 50 to 59 s each on one H200.", "RPBE single point with a search for lower states in our DFT code, 5 runs (292 to 294 atoms): 99 to 359 s each on 16 vCPUs (AMD EPYC, Intel Xeon).", "r²SCAN+rVV10 single point with a search for lower states in our DFT code, 5 runs (292 to 294 atoms): 119 to 242 s each on 16 vCPUs (AMD EPYC, Intel Xeon).", "r²SCAN displacements of hydrogen in our DFT code, 3 runs (294 atoms): 372 to 542 s each on 16 vCPUs (AMD EPYC, Intel Xeon 6975P-C)."]}